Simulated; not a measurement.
{"formula": "Cs3OsH7", "space_group": "Fmm2", "property": "effective masses", "method": {"name": "r²SCAN without spin–orbit coupling or phonons, as the bare bands' conductivity masses, averaged over each edge's carriers at 300 K", "program": "The DFT code and BoltzTraP2 26.3.1"}, "notes": ["A carrier's mass is the harmonic mean over directions.", "The distance to the next band is the least at one k-point, among the states within 0.1 eV of the edge.", "Spin–orbit coupling on its heavy atoms can change the masses markedly.", "The remaining notes are on the crystal's structure and ground state.", "The gap in r²SCAN is typically 20 to 30% too narrow, by our tests.", "With spin–orbit coupling a gap in r²SCAN is usually too narrow, so it needn't be nearer the real one than the gap without."], "caution": "Some of these results are doubtful; see the notes after them.", "values": {"electron_mass_mₑ": 0.6, "electron_masses_by_direction_mₑ": {"along b": 0.28, "along a": 1.3, "along c": 1.6}, "electron_density_of_states_mass_mₑ": 0.79, "effective_density_of_conduction_states_at_300_K_per_cm3": 1.8e+19, "conduction_bottom_at": "Γ", "distance_to_the_next_conduction_band_eV": 0.22, "hole_mass_mₑ": 13, "hole_masses_by_direction_mₑ": {"along b": 9.9, "along a": 15, "along c": 17}, "hole_density_of_states_mass_mₑ": 16, "effective_density_of_valence_states_at_300_K_per_cm3": 1.6e+21, "valence_top_at": "Γ", "distance_to_the_next_valence_band_eV": 0.0}, "structure": {"cell": {"a": 9.026, "b": 9.778, "c": 8.857}, "sites": [["Cs", "4a", 0, 0, 0], ["Cs", "8b", 0.25, 0.25, 0.2393], ["Os", "4a", 0, 0, 0.4844], ["H", "4a", 0, 0, 0.675], ["H", "8c", 0, 0.1774, 0.485], ["H", "8d", 0.106, 0, 0.3307], ["H", "8d", 0.1783, 0, 0.539]], "relaxed_in": "r²SCAN", "starting_structure": "a calculated one from the Alexandria database"}, "ground_state": {"method": "r²SCAN", "program": "dft", "energy_above_hull_meV_per_atom": 0, "magnetic_order": "none"}, "notes_on_the_results": {"notes": ["Two bands meet at the valence top, to within 5 meV."], "on_the_method": {"known_error": "We have no test on bands as narrow as its holes', whose masses depend strongly on the functional, and whose real carriers often hop as small polarons."}}, "run_times": {"this_property": ["r²SCAN single point with band energies, 2 runs (11 atoms, 4×4×4 k-mesh): 9 s (bands at 1 k-point) and 12 s (bands at 64 k-points) on 4 vCPUs.", "r²SCAN single point with band energies, 5 runs (11 atoms, 4×4×4 k-mesh): from 6 s (bands at 193 k-points) to 13 s (bands at 320 k-points) on 16 vCPUs, summing to 46 s.", "BoltzTraP2, band interpolation and Boltzmann transport (11 atoms, 4 bands, 752 irreducible k-points): 46 s on 4 vCPUs (AMD EPYC).", "Together these used 17 vCPU-minutes."]}}